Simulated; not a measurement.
{"material": "amorphous SiO₂/largely crystalline HfO₂ with an oxide layer of 50% La and 50% W, at 10.9×10¹⁴ cations/cm²", "family": "thinner and thicker dipole layers between amorphous silica and largely crystalline hafnia", "design": {"dopant": "W", "codopant": "La", "share": 50, "cations": 12}, "added_cations_1e14_per_cm2": {"La": 5.44, "W": 5.44}, "method": "Learned potentials made this structure. NEP89 quenched the two films, and PET-MAD relaxed them, and then, with every mass set to 25 u, melted the middle of the stack at 5000 K, held it at 3200 K for 4.5 ps, cooled it to 1400 K in 9 ps and then to 100 K, and relaxed it. r²SCAN at 500 eV (PAW, Γ point, dipole correction) then relaxed it for up to 12 steps, towards 0.12 eV/Å. Atoms tagged 0 stayed where the potentials put them, and those tagged 2 moved as one body. The undoped stacks' and crystalline oxides' values were calculated beforehand in the DFT code, with the same PAW files. A threshold shift is the vacuum step of a blank, which is the same stack with a layer of HfO₂, less this stack's. The blank's layer has as many cations as this one. What HSE06 adds to the blank is taken from a blank with eight. No cell was tested for whether bonds still join the silica to the hafnia.", "check_against_measurements": "At this dose the method failed its check. With La, Al and Y, mean shifts from the blank were 0.37 V off, where predicting no shift gives 0.29, though the three came out in the measured order. From the stack with no layer, which wasn't the check's zero, they were 0.20 V off. The measured values were interpolated or scaled from other doses, and the other elements and quantities are unchecked at this one. Measured with La alone, in other stacks: −55 mV for each 10¹⁴/cm² (Suarez-Segovia et al., IEEE Electron Device Letters), and −0.35 V from a cap of unknown dose (Sato et al., VLSI Symposium 2008). No measured shift was compared for W.", "limits": "There is no silicon channel, gate metal or fixed charge, and the layer was put at the interface by hand. The potentials have no explicit long-range electrostatics. PET-MAD's energies favour large dipoles more than r²SCAN's do, so it probably exaggerates differences between layers. The slab's free faces can set its gap. The melt's height is fixed by an assumed volume for each oxide, which the added thickness mostly repeats.", "note": "This is one small glass. Its step scatters from glass to glass by 0.6 to 1.2 V, depending on the layer, so only the mean of many is a prediction. A state's shares are as the DFT code divides it among the atoms, and another division would give other shares.", "zero_of_the_shifts": "The blank only adds HfO₂ to HfO₂, which should shift nothing, yet its vacuum step lies 0.41 ± 0.05 V from that of the stack with no layer, for an unknown cause. So the zero of these shifts is unsure by about that much, and those from the blank were mostly more negative than the measured ones.", "threshold_shift_of_all_cells_V": {"mean": -0.725, "standard_error": 0.071, "cells": 125, "mean_from_the_stack_with_no_layer": -0.318}, "r2SCAN": {"vacuum_step_hafnia_less_silica_eV": -1.069, "slab_gap_eV": 3.416, "highest_filled_state_shares": {"O": 0.95, "Si": 0.03, "Hf": 0.0, "W": 0.0, "La": 0.02}, "lowest_empty_state_shares": {"O": 0.38, "Si": 0.0, "Hf": 0.04, "W": 0.55, "La": 0.03}, "threshold_shift_V": -0.457, "largest_force_left_eV_per_angstrom": 0.076, "dopants": {"La": {"effective_coordination_number": 5.72, "oxygen_bond_angstrom": 2.423, "share_of_its_oxygens_on_Si": 0.12, "share_of_its_oxygens_on_Hf": 0.55}, "W": {"effective_coordination_number": 4.57, "oxygen_bond_angstrom": 1.835, "share_of_its_oxygens_on_Si": 0.11, "share_of_its_oxygens_on_Hf": 0.43}}, "Si_O_Si_bridges": 45, "oxygens_on_one_Si": 6, "O_O_bonds": 0}, "structure_from_the_learned_potentials": {"cell_angstrom": [10.5, 10.5, 32.0], "elements": "O O Si Si O O O O O Si O O O Si Si Si O O Si O Si O O Si O Si O Si O O O O O O O Si Si O Si O Si Si Si O O O Si Si O Si O O O O Si O O Si O O O O O O Si O O O O O Si O Hf O O O O Hf Hf Hf O O O O O Hf O Hf O Hf O O O O Hf Hf O O Hf O O O Hf Hf Hf O O O O Hf O O Hf O O Hf Hf O O O O O O O O Hf O Hf O O O O Hf O O O Hf Hf O Hf O O Hf O O O W W O W O O O O La O O La O O O La O O O O O O O W O O O O La W O O La W La O O", "tags": "010111000101001111101011001110110110000000100001010000011011101101010011221212221111212121112222121211121222112221121122122111121112122122211212111111111111111111111111111111111111111", "positions_angstrom": [[4.548, 9.423, 6.254], [9.832, 3.47, 9.328], [1.286, 8.733, 8.863], [0.612, 2.542, 9.729], [2.422, 1.32, 16.954], [3.592, 0.954, 10.768], [8.358, 1.677, 8.424], [8.595, 7.397, 7.718], [8.01, 4.345, 7.53], [4.277, 6.588, 10.221], [7.079, 8.586, 5.765], [0.533, 1.488, 10.964], [4.397, 6.359, 8.641], [4.321, 5.8, 7.145], [5.682, 8.597, 11.948], [3.541, 0.366, 12.294], [8.914, 8.888, 9.829], [8.857, 3.944, 11.912], [9.312, 5.436, 11.612], [0.946, 1.65, 8.406], [9.351, 7.446, 9.178], [2.76, 8.645, 8.176], [5.908, 1.289, 9.645], [4.648, 4.152, 11.745], [8.089, 6.135, 5.538], [7.242, 4.876, 6.185], [7.19, 9.073, 11.67], [4.404, 1.897, 9.729], [4.727, 9.778, 12.506], [6.336, 0.711, 5.282], [4.856, 8.036, 10.652], [2.68, 6.301, 10.524], [6.229, 2.314, 7.322], [5.979, 7.459, 13.064], [3.003, 4.424, 12.234], [0.662, 1.818, 6.796], [0.393, 9.435, 6.188], [3.767, 2.085, 8.256], [6.037, 2.273, 5.724], [2.039, 2.406, 6.22], [8.977, 3.139, 7.993], [6.831, 1.205, 8.322], [0.811, 10.434, 11.429], [0.237, 0.528, 5.89], [6.647, 10.227, 7.701], [4.456, 2.57, 5.583], [3.451, 2.866, 6.839], [8.524, 9.827, 11.135], [1.895, 8.942, 5.747], [1.914, 4.985, 11.079], [9.952, 2.892, 6.711], [6.951, 3.549, 5.213], [3.434, 4.455, 7.121], [9.718, 8.455, 5.595], [8.378, 7.651, 6.13], [4.461, 3.367, 10.346], [1.676, 3.736, 10.089], [3.227, 8.516, 6.602], [8.151, 0.876, 11.193], [0.538, 5.419, 11.891], [2.007, 10.352, 12.511], [3.613, 6.975, 6.274], [8.54, 6.376, 12.698], [5.122, 5.599, 11.183], [6.135, 9.835, 6.204], [9.023, 6.184, 10.178], [0.512, 7.299, 9.04], [9.954, 9.744, 12.0], [0.296, 9.447, 7.802], [5.799, 5.492, 6.579], [7.356, 6.849, 13.697], [1.388, 9.568, 10.201], [1.409, 0.137, 25.258], [5.244, 8.891, 24.778], [6.768, 0.842, 18.155], [0.041, 0.141, 26.73], [4.981, 1.784, 15.934], [9.246, 1.887, 26.358], [1.408, 7.137, 25.256], [9.246, 8.885, 26.36], [8.992, 0.123, 22.755], [3.776, 6.793, 23.226], [3.453, 9.097, 22.325], [1.106, 7.398, 22.97], [5.289, 7.14, 26.737], [4.906, 0.694, 19.518], [8.101, 0.137, 26.786], [5.411, 5.476, 22.594], [2.521, 1.887, 24.974], [6.469, 8.675, 17.983], [8.888, 6.502, 18.051], [2.208, 8.192, 20.461], [0.042, 7.14, 26.731], [8.101, 3.638, 26.785], [3.993, 8.886, 26.362], [6.658, 7.137, 25.263], [8.065, 8.736, 19.403], [10.494, 5.393, 24.773], [2.187, 10.267, 21.263], [7.769, 1.887, 24.974], [4.226, 6.28, 20.92], [5.643, 9.711, 20.685], [7.942, 3.293, 20.464], [1.409, 3.637, 25.257], [5.409, 8.989, 22.537], [8.1, 7.136, 26.787], [5.289, 0.139, 26.735], [7.77, 5.388, 24.973], [9.1, 1.726, 19.768], [5.411, 2.07, 22.623], [7.772, 8.886, 24.974], [5.29, 3.639, 26.737], [3.993, 5.386, 26.363], [9.008, 3.142, 22.189], [1.103, 3.434, 23.113], [3.994, 1.886, 26.363], [9.348, 10.288, 19.425], [2.68, 3.625, 19.684], [10.494, 8.891, 24.774], [5.243, 5.392, 24.779], [8.992, 7.426, 21.733], [0.041, 3.638, 26.729], [2.848, 3.638, 26.785], [6.418, 7.237, 23.018], [4.007, 6.292, 17.284], [10.252, 1.685, 22.702], [3.695, 1.379, 21.651], [6.658, 0.136, 25.263], [6.178, 0.222, 23.164], [6.504, 3.718, 23.183], [2.863, 0.316, 19.435], [2.849, 0.137, 26.785], [7.988, 6.653, 20.007], [10.494, 1.892, 24.772], [2.522, 8.887, 24.97], [1.144, 0.02, 23.107], [9.245, 5.387, 26.359], [6.657, 3.638, 25.263], [5.242, 1.892, 24.779], [2.474, 3.245, 21.585], [8.723, 0.468, 14.394], [2.848, 7.137, 26.784], [10.007, 8.952, 22.666], [2.521, 5.387, 24.972], [5.63, 4.41, 16.7], [0.269, 10.485, 18.163], [3.356, 1.407, 15.341], [5.212, 6.013, 15.934], [4.153, 3.817, 22.435], [10.459, 6.036, 17.308], [5.972, 7.675, 16.276], [6.252, 2.115, 20.794], [1.176, 7.209, 17.792], [4.808, 2.479, 18.41], [1.878, 4.946, 14.394], [8.158, 8.097, 14.439], [10.495, 5.978, 15.523], [2.338, 9.405, 17.441], [6.284, 6.925, 18.924], [3.75, 1.479, 13.441], [6.829, 5.754, 14.745], [7.658, 2.33, 12.911], [0.17, 9.166, 15.578], [0.486, 4.406, 17.752], [2.251, 2.938, 15.001], [4.765, 9.668, 18.092], [6.68, 5.152, 20.901], [9.152, 4.991, 20.241], [3.978, 5.88, 14.641], [6.454, 2.424, 17.289], [1.092, 1.728, 21.098], [5.643, 3.467, 12.748], [7.446, 2.455, 15.837], [7.302, 3.54, 18.474], [10.092, 5.328, 22.415], [2.683, 7.017, 21.778], [0.135, 9.66, 20.84], [3.177, 10.129, 15.28], [1.117, 2.259, 18.619], [8.978, 9.478, 15.288], [4.748, 4.865, 19.048], [8.13, 9.519, 16.87], [1.821, 5.405, 21.48]]}, "structure_after_r2SCAN": {"cell_angstrom": [10.5, 10.5, 32.0], "elements": "O O Si Si O O O O O Si O O O Si Si Si O O Si O Si O O Si O Si O Si O O O O O O O Si Si O Si O Si Si Si O O O Si Si O Si O O O O Si O O Si O O O O O O Si O O O O O Si O Hf O O O O Hf Hf Hf O O O O O Hf O Hf O Hf O O O O Hf Hf O O Hf O O O Hf Hf Hf O O O O Hf O O Hf O O Hf Hf O O O O O O O O Hf O Hf O O O O Hf O O O Hf Hf O Hf O O Hf O O O W W O W O O O O La O O La O O O La O O O O O O O W O O O O La W O O La W La O O", "tags": "010111000101001111101011001110110110000000100001010000011011101101010011221212221111212121112222121211121222112221121122122111121112122122211212111111111111111111111111111111111111111", "positions_angstrom": [[4.548, 9.423, 6.254], [9.834, 3.474, 9.323], [1.286, 8.733, 8.863], [0.62, 2.555, 9.726], [2.4, 1.67, 16.877], [3.58, 0.957, 10.752], [8.358, 1.677, 8.424], [8.595, 7.397, 7.718], [8.01, 4.345, 7.53], [4.275, 6.628, 10.211], [7.079, 8.586, 5.765], [0.572, 1.509, 10.964], [4.397, 6.359, 8.641], [4.321, 5.8, 7.145], [5.682, 8.676, 11.901], [3.527, 0.412, 12.294], [8.934, 8.925, 9.796], [8.874, 4.047, 11.899], [9.34, 5.533, 11.614], [0.946, 1.65, 8.406], [9.354, 7.474, 9.17], [2.76, 8.645, 8.176], [5.904, 1.299, 9.641], [4.639, 4.201, 11.744], [8.089, 6.135, 5.538], [7.242, 4.876, 6.185], [7.15, 9.212, 11.551], [4.401, 1.908, 9.733], [4.714, 9.823, 12.519], [6.336, 0.711, 5.282], [4.833, 8.086, 10.634], [2.675, 6.347, 10.496], [6.229, 2.314, 7.322], [6.074, 7.55, 12.995], [3.004, 4.488, 12.211], [0.662, 1.818, 6.796], [0.393, 9.435, 6.188], [3.767, 2.085, 8.256], [6.037, 2.273, 5.724], [2.039, 2.406, 6.22], [8.977, 3.139, 7.993], [6.831, 1.205, 8.322], [0.817, 10.449, 11.422], [0.237, 0.528, 5.89], [6.647, 10.227, 7.701], [4.456, 2.57, 5.583], [3.451, 2.866, 6.839], [8.54, 9.893, 11.076], [1.895, 8.942, 5.747], [1.92, 5.025, 11.052], [9.952, 2.892, 6.711], [6.951, 3.549, 5.213], [3.434, 4.455, 7.121], [9.718, 8.455, 5.595], [8.378, 7.651, 6.13], [4.475, 3.371, 10.366], [1.675, 3.763, 10.081], [3.227, 8.516, 6.602], [8.22, 0.951, 11.116], [0.556, 5.5, 11.86], [2.006, 10.358, 12.515], [3.613, 6.975, 6.274], [8.635, 6.496, 12.719], [5.12, 5.638, 11.163], [6.135, 9.835, 6.204], [8.998, 6.235, 10.176], [0.512, 7.299, 9.04], [9.948, 9.766, 11.976], [0.296, 9.447, 7.802], [5.799, 5.492, 6.579], [7.463, 7.049, 13.687], [1.392, 9.574, 10.197], [1.258, 0.642, 25.194], [5.093, 9.396, 24.714], [6.767, 1.236, 18.172], [-0.11, 0.646, 26.666], [5.014, 2.055, 15.876], [9.095, 2.391, 26.294], [1.258, 7.642, 25.192], [9.095, 9.39, 26.296], [8.881, 0.626, 22.692], [3.686, 7.315, 23.134], [3.296, 9.566, 22.245], [0.989, 7.914, 22.884], [5.138, 7.645, 26.672], [4.864, 1.101, 19.46], [7.95, 0.641, 26.722], [5.304, 5.966, 22.516], [2.37, 2.392, 24.91], [6.402, 9.065, 17.816], [8.876, 6.978, 17.936], [2.085, 8.7, 20.346], [-0.109, 7.644, 26.667], [7.95, 4.142, 26.721], [3.842, 9.39, 26.298], [6.507, 7.642, 25.199], [7.961, 9.187, 19.261], [10.343, 5.898, 24.709], [2.054, 10.767, 21.197], [7.618, 2.392, 24.91], [4.112, 6.792, 20.812], [5.548, 10.164, 20.689], [7.849, 3.776, 20.433], [1.258, 4.142, 25.193], [5.256, 9.449, 22.52], [7.949, 7.641, 26.723], [5.138, 0.644, 26.671], [7.619, 5.893, 24.909], [9.021, 2.218, 19.777], [5.279, 2.553, 22.561], [7.621, 9.391, 24.91], [5.139, 4.144, 26.673], [3.842, 5.891, 26.299], [8.9, 3.669, 22.16], [0.992, 3.927, 23.044], [3.843, 2.39, 26.299], [9.202, 10.787, 19.368], [2.628, 4.091, 19.614], [10.344, 9.396, 24.71], [5.092, 5.896, 24.715], [8.874, 7.92, 21.642], [-0.11, 4.143, 26.665], [2.698, 4.143, 26.721], [6.308, 7.725, 22.971], [3.978, 6.585, 17.148], [10.134, 2.19, 22.623], [3.554, 1.878, 21.639], [6.507, 0.641, 25.199], [6.021, 0.702, 23.116], [6.372, 4.216, 23.116], [2.804, 0.781, 19.388], [2.698, 0.641, 26.721], [7.911, 7.129, 19.901], [10.343, 2.397, 24.708], [2.371, 9.392, 24.906], [1.019, 0.531, 23.04], [9.094, 5.892, 26.295], [6.506, 4.142, 25.199], [5.092, 2.397, 24.715], [2.367, 3.747, 21.515], [8.846, 0.758, 14.262], [2.697, 7.642, 26.72], [9.876, 9.443, 22.599], [2.37, 5.892, 24.908], [5.609, 4.706, 16.603], [0.145, 10.951, 18.137], [3.376, 1.671, 15.296], [5.225, 6.328, 15.835], [4.05, 4.33, 22.335], [10.439, 6.444, 17.218], [5.886, 8.046, 16.125], [6.149, 2.59, 20.75], [1.196, 7.543, 17.765], [4.762, 2.847, 18.331], [1.918, 5.247, 14.335], [8.239, 8.377, 14.304], [10.556, 6.391, 15.432], [2.259, 9.781, 17.47], [6.232, 7.326, 18.768], [3.722, 1.584, 13.377], [6.957, 6.05, 14.829], [7.658, 2.424, 12.819], [0.164, 9.48, 15.646], [0.381, 4.787, 17.662], [2.339, 3.224, 14.888], [4.721, 10.065, 18.052], [6.571, 5.634, 20.817], [9.049, 5.473, 20.166], [4.053, 6.151, 14.494], [6.436, 2.805, 17.243], [0.995, 2.23, 21.011], [5.644, 3.563, 12.765], [7.496, 2.746, 15.848], [7.237, 3.953, 18.429], [10.01, 5.839, 22.336], [2.596, 7.536, 21.671], [0.001, 10.156, 20.778], [3.183, 10.389, 15.322], [1.094, 2.679, 18.53], [9.006, 9.772, 15.187], [4.709, 5.247, 18.971], [8.013, 9.903, 16.665], [1.714, 5.917, 21.393]]}, "run_times": ["melt and quench of 2 cells with the learned potential PET-MAD, 64 runs (183 atoms): 2,870 to 6,989 s each on 4 vCPUs (AMD EPYC, Intel Xeon).", "r²SCAN relaxation, 127 runs (183 atoms): 169 to 1,057 s each on 16 vCPUs (AMD EPYC, Intel Xeon).", "HSE06 single point, 3 runs (183 atoms): 567 to 1,254 s each on 16 vCPUs (AMD EPYC, Intel Xeon)."]}